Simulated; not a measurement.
{"material": "amorphous SiO₂/largely crystalline HfO₂ with an oxide layer of 75% Ta and 25% Sc", "family": "dipole layers between amorphous silica and largely crystalline hafnia", "design": {"dopant": "Sc", "codopant": "Ta", "share": 75}, "added_cations_1e14_per_cm2": {"Sc": 1.81, "Ta": 5.44}, "method": "Learned potentials made this structure. NEP89 quenched the two films, and PET-MAD relaxed them, and then, with every mass set to 25 u, melted the middle of the stack at 5000 K, held it at 3200 K for 4.5 ps, cooled it to 1400 K in 9 ps and then to 100 K, and relaxed it. r²SCAN at 500 eV (PAW, Γ point, dipole correction) then relaxed it for up to 12 steps, towards 0.12 eV/Å. Atoms tagged 0 stayed where the potentials put them, and those tagged 2 moved as one body. The undoped stacks' and crystalline oxides' values were calculated beforehand in the DFT code, with the same PAW files. A threshold shift is the vacuum step of a blank, which is the same stack with a layer of HfO₂, less this stack's.", "check_against_measurements": "This method missed its check: for six elements, differences between mean shifts were 0.32 V off, where 0.25 was allowed and predicting no change gives 0.44. That supports a large change's direction, and not its size. The other quantities are unchecked. Measured with Sc alone, in other stacks: −0.05 V for a whole film of its oxide, with fixed charge taken out (Adachi et al., ECS Transactions 11(4), 157, 2007).", "limits": "There is no silicon channel, gate metal or fixed charge, and the layer was put at the interface by hand. The potentials have no explicit long-range electrostatics. PET-MAD's energies favour large dipoles more than r²SCAN's do, so it probably exaggerates differences between layers. The slab's free faces can set its gap. The melt's height is fixed by an assumed volume for each oxide, which the added thickness mostly repeats.", "note": "This is one small glass. Its step scatters from glass to glass by 0.6 to 1.2 V, depending on the layer, so only the mean of many is a prediction. A state's shares are as the DFT code divides it among the atoms, and another division would give other shares.", "zero_of_the_shifts": "The blank only adds HfO₂ to HfO₂, which should shift nothing, yet its vacuum step lies 0.26 ± 0.05 V from that of the stack with no layer, for an unknown cause. So the zero of these shifts is unsure by about that much, and those from the blank were mostly more negative than the measured ones. This layer's mean shift is negative from the blank and positive from the stack with no layer, so the calculation doesn't show which way it moves a threshold.", "threshold_shift_of_all_cells_V": {"mean": -0.075, "standard_error": 0.071, "cells": 124, "mean_from_the_stack_with_no_layer": 0.193}, "r2SCAN": {"vacuum_step_hafnia_less_silica_eV": -0.724, "slab_gap_eV": 3.187, "highest_filled_state_shares": {"Si": 0.0, "O": 0.95, "Hf": 0.05, "Ta": 0.0, "Sc": 0.0}, "lowest_empty_state_shares": {"Si": 0.0, "O": 0.34, "Hf": 0.04, "Ta": 0.59, "Sc": 0.02}, "threshold_shift_V": -1.109, "largest_force_left_eV_per_angstrom": 0.18, "dopants": {"Sc": {"effective_coordination_number": 5.32, "oxygen_bond_angstrom": 2.09, "share_of_its_oxygens_on_Si": 0.08, "share_of_its_oxygens_on_Hf": 0.75}, "Ta": {"effective_coordination_number": 4.98, "oxygen_bond_angstrom": 1.939, "share_of_its_oxygens_on_Si": 0.21, "share_of_its_oxygens_on_Hf": 0.57}}, "Si_O_Si_bridges": 43, "oxygens_on_one_Si": 10, "O_O_bonds": 0}, "structure_from_the_learned_potentials": {"cell_angstrom": [10.5, 10.5, 30.0], "elements": "Si O O O O Si O Si O O O O O O O O Si O O O O Si Si O Si Si Si Si O O O O O O O O O Si O O O Si Si O O O Si O Si Si Si Si O O Si O O O O O O O Si Si O O Si Si O Si O O Hf O O O Hf O O Hf O Hf Hf Hf O O O Hf Hf Hf O O O O O O O O O O O Hf O Hf Hf O O O Hf Hf O Hf O Hf O O O O O Hf Hf O O O O O Hf O O O O Hf Hf O Hf O O O O O O O Hf Hf Ta O O O O O O O Ta Ta Ta Sc O O O O O Ta O Sc O O Ta O O O", "tags": "11111001100110100000000001110111011111111100100110011011011010110000000121211111112121121212121212212222112111111121222221222111221221112222122211111111111111111111111111", "positions_angstrom": [[1.085, 9.4, 11.58], [4.672, 3.682, 13.736], [9.006, 1.171, 11.255], [0.932, 7.814, 11.212], [3.973, 10.496, 10.549], [8.188, 0.898, 7.022], [1.486, 5.811, 5.373], [3.921, 10.061, 12.099], [1.726, 5.508, 12.444], [5.612, 6.841, 7.369], [10.018, 4.666, 8.632], [8.53, 3.568, 10.333], [8.452, 6.02, 11.535], [2.063, 1.444, 7.993], [8.601, 8.777, 10.746], [3.98, 1.221, 6.044], [5.26, 0.381, 6.615], [0.76, 6.857, 7.688], [5.217, 0.581, 8.215], [10.128, 4.132, 6.126], [8.543, 2.496, 7.348], [6.962, 6.324, 8.168], [1.515, 7.2, 6.282], [6.756, 0.891, 6.21], [4.861, 9.972, 9.323], [1.966, 6.513, 11.218], [9.693, 2.464, 10.573], [0.524, 2.786, 13.22], [9.312, 0.175, 6.047], [5.218, 0.941, 15.293], [10.35, 6.849, 13.519], [8.002, 3.823, 17.184], [3.102, 7.544, 6.496], [10.23, 9.634, 12.512], [5.51, 6.175, 12.796], [2.393, 9.636, 12.475], [6.255, 9.45, 9.944], [3.126, 6.622, 15.36], [1.217, 10.374, 10.313], [10.43, 1.864, 9.265], [6.74, 5.476, 9.584], [5.94, 4.688, 13.29], [1.259, 4.335, 6.086], [4.125, 8.691, 8.63], [1.66, 5.678, 9.905], [7.865, 5.227, 7.302], [2.407, 1.551, 6.362], [9.382, 6.08, 16.163], [0.827, 5.602, 13.799], [0.943, 5.465, 8.509], [9.067, 4.085, 7.381], [7.747, 9.138, 9.396], [0.808, 0.064, 17.127], [0.387, 9.993, 7.912], [9.22, 0.504, 12.696], [8.859, 0.919, 18.583], [1.448, 0.438, 5.666], [0.075, 4.168, 13.939], [3.492, 7.03, 11.269], [7.754, 7.709, 8.6], [6.655, 4.11, 11.957], [8.077, 10.421, 8.367], [7.595, 4.813, 10.817], [4.384, 7.293, 12.613], [0.643, 8.482, 5.729], [5.111, 9.277, 6.29], [0.287, 9.986, 6.288], [4.492, 8.036, 7.174], [2.027, 2.975, 5.629], [0.948, 0.635, 8.913], [1.867, 4.512, 7.589], [1.82, 5.693, 15.082], [8.291, 9.804, 23.089], [9.034, 5.369, 18.756], [4.411, 9.797, 24.575], [3.314, 2.687, 21.033], [9.837, 1.26, 20.531], [3.354, 9.776, 20.587], [5.48, 2.953, 17.271], [6.301, 4.69, 16.557], [10.1, 1.512, 13.651], [7.394, 9.827, 19.322], [0.457, 1.043, 24.186], [4.912, 7.879, 17.13], [7.176, 1.055, 22.806], [5.85, 6.367, 20.763], [10.255, 2.712, 16.406], [5.708, 1.05, 24.199], [4.644, 8.033, 20.526], [3.048, 6.288, 23.095], [6.071, 8.242, 18.977], [1.602, 9.79, 24.613], [9.06, 9.661, 15.9], [4.411, 6.292, 24.577], [3.312, 6.372, 20.97], [1.603, 6.288, 24.614], [5.932, 9.895, 20.787], [6.856, 6.304, 24.627], [1.606, 2.789, 24.613], [6.461, 8.801, 16.106], [4.461, 4.548, 22.612], [0.459, 8.041, 24.19], [4.457, 1.045, 22.614], [0.458, 4.541, 24.189], [9.839, 4.57, 20.521], [6.093, 0.856, 18.622], [4.414, 2.8, 24.568], [8.459, 6.106, 20.986], [4.686, 0.996, 20.507], [2.113, 9.96, 18.489], [2.072, 2.433, 13.595], [1.928, 2.779, 19.567], [7.86, 1.343, 16.109], [7.362, 6.472, 19.342], [9.704, 1.055, 22.602], [3.91, 7.139, 18.751], [9.708, 8.049, 22.606], [4.461, 8.04, 22.617], [9.661, 9.804, 24.56], [5.708, 4.55, 24.201], [8.294, 6.304, 23.095], [4.488, 5.941, 16.026], [7.179, 8.052, 22.809], [6.857, 2.802, 24.621], [6.854, 9.802, 24.618], [1.086, 0.782, 19.66], [4.71, 4.63, 20.458], [6.241, 4.753, 18.924], [1.93, 1.04, 22.798], [9.662, 6.299, 24.568], [8.618, 10.094, 20.851], [8.292, 2.805, 23.09], [3.047, 9.791, 23.096], [0.87, 5.789, 20.434], [8.34, 7.83, 16.397], [7.936, 7.923, 13.727], [9.706, 4.552, 22.606], [1.934, 8.039, 22.805], [7.178, 4.557, 22.811], [1.93, 4.54, 22.8], [6.795, 6.544, 17.159], [9.664, 2.8, 24.562], [5.71, 8.048, 24.204], [3.046, 2.792, 23.091], [9.592, 0.957, 16.77], [3.403, 1.427, 18.738], [6.798, 4.711, 14.634], [5.721, 2.772, 20.418], [0.138, 3.48, 18.79], [0.591, 2.863, 21.088], [1.5, 8.167, 18.972], [3.006, 7.892, 16.324], [9.013, 7.649, 12.354], [4.642, 1.244, 17.138], [9.9, 4.544, 17.199], [7.114, 10.408, 15.046], [8.474, 2.818, 20.635], [3.115, 4.477, 19.148], [1.083, 5.586, 17.679], [8.447, 8.254, 18.366], [4.082, 9.854, 17.499], [2.044, 6.339, 19.115], [3.428, 7.211, 13.881], [7.072, 2.807, 18.899], [0.336, 2.987, 11.615], [4.252, 0.878, 12.942], [3.809, 2.116, 14.284], [3.188, 2.079, 16.09], [7.819, 0.12, 13.266], [4.908, 8.829, 12.482]]}, "structure_after_r2SCAN": {"cell_angstrom": [10.5, 10.5, 30.0], "elements": "Si O O O O Si O Si O O O O O O O O Si O O O O Si Si O Si Si Si Si O O O O O O O O O Si O O O Si Si O O O Si O Si Si Si Si O O Si O O O O O O O Si Si O O Si Si O Si O O Hf O O O Hf O O Hf O Hf Hf Hf O O O Hf Hf Hf O O O O O O O O O O O Hf O Hf Hf O O O Hf Hf O Hf O Hf O O O O O Hf Hf O O O O O Hf O O O O Hf Hf O Hf O O O O O O O Hf Hf Ta O O O O O O O Ta Ta Ta Sc O O O O O Ta O Sc O O Ta O O O", "tags": "11111001100110100000000001110111011111111100100110011011011010110000000121211111112121121212121212212222112111111121222221222111221221112222122211111111111111111111111111", "positions_angstrom": [[1.094, 9.526, 11.621], [4.694, 3.927, 13.525], [8.953, 1.259, 11.352], [0.919, 7.95, 11.215], [4.03, 10.599, 10.554], [8.188, 0.898, 7.022], [1.486, 5.811, 5.373], [3.94, 10.234, 12.129], [1.74, 5.733, 12.476], [5.612, 6.841, 7.369], [10.018, 4.666, 8.632], [8.406, 3.527, 10.201], [8.674, 6.057, 11.217], [2.063, 1.444, 7.993], [8.755, 8.924, 10.59], [3.98, 1.221, 6.044], [5.26, 0.381, 6.615], [0.76, 6.857, 7.688], [5.217, 0.581, 8.215], [10.128, 4.132, 6.126], [8.543, 2.496, 7.348], [6.962, 6.324, 8.168], [1.515, 7.2, 6.282], [6.756, 0.891, 6.21], [4.861, 9.972, 9.323], [1.952, 6.658, 11.186], [9.61, 2.492, 10.545], [0.526, 3.005, 13.116], [9.312, 0.175, 6.047], [5.106, 1.628, 15.487], [10.202, 6.978, 13.494], [7.609, 4.573, 17.412], [3.102, 7.544, 6.496], [10.251, 9.783, 12.54], [5.505, 6.327, 12.481], [2.41, 9.796, 12.501], [6.259, 9.423, 9.924], [2.987, 7.13, 15.329], [1.28, 10.438, 10.316], [10.385, 1.829, 9.28], [6.696, 5.484, 9.576], [5.955, 4.989, 13.257], [1.259, 4.335, 6.086], [4.125, 8.691, 8.63], [1.639, 5.757, 9.909], [7.865, 5.227, 7.302], [2.407, 1.551, 6.362], [8.898, 6.917, 16.307], [0.787, 5.845, 13.795], [0.943, 5.465, 8.509], [9.067, 4.085, 7.381], [7.752, 9.153, 9.355], [0.504, 1.054, 17.169], [0.387, 9.993, 7.912], [9.266, 0.635, 12.805], [8.375, 1.871, 18.672], [1.448, 0.438, 5.666], [0.161, 4.35, 13.932], [3.446, 7.247, 11.202], [7.754, 7.709, 8.6], [6.912, 4.321, 12.128], [8.077, 10.421, 8.367], [7.652, 4.866, 10.764], [4.402, 7.472, 12.508], [0.643, 8.482, 5.729], [5.111, 9.277, 6.29], [0.287, 9.986, 6.288], [4.492, 8.036, 7.174], [2.027, 2.975, 5.629], [0.948, 0.635, 8.913], [1.867, 4.512, 7.589], [1.669, 6.198, 15.113], [7.761, 10.757, 23.223], [8.53, 6.285, 18.909], [3.88, 10.75, 24.709], [2.83, 3.622, 21.153], [9.355, 2.225, 20.675], [2.856, 10.719, 20.617], [5.076, 3.773, 17.349], [5.964, 5.473, 16.654], [10.179, 1.715, 13.639], [6.9, 10.724, 19.498], [-0.074, 1.996, 24.32], [4.516, 8.692, 17.197], [6.646, 2.008, 22.94], [5.304, 7.268, 20.919], [9.972, 3.682, 16.646], [5.178, 2.003, 24.333], [4.132, 8.948, 20.639], [2.518, 7.241, 23.229], [5.588, 9.139, 19.129], [1.072, 10.743, 24.747], [8.663, 10.48, 16.349], [3.881, 7.245, 24.71], [2.784, 7.348, 21.065], [1.073, 7.241, 24.748], [5.431, 10.808, 20.95], [6.326, 7.257, 24.761], [1.076, 3.742, 24.746], [6.172, 9.583, 16.227], [3.931, 5.501, 22.745], [-0.071, 8.994, 24.324], [3.927, 1.998, 22.748], [-0.072, 5.494, 24.323], [9.367, 5.544, 20.681], [5.643, 1.725, 18.757], [3.884, 3.753, 24.702], [7.946, 7.026, 21.145], [4.207, 1.912, 20.639], [1.694, 10.909, 18.628], [2.107, 2.664, 13.311], [1.448, 3.696, 19.706], [7.888, 2.284, 15.751], [6.829, 7.336, 19.532], [9.174, 2.008, 22.736], [3.412, 8.084, 18.8], [9.178, 9.002, 22.74], [3.931, 8.993, 22.751], [9.131, 10.757, 24.694], [5.177, 5.503, 24.335], [7.764, 7.257, 23.229], [4.168, 6.521, 16.29], [6.649, 9.005, 22.943], [6.326, 3.754, 24.755], [6.323, 10.755, 24.752], [0.589, 1.731, 19.753], [4.204, 5.516, 20.594], [5.738, 5.604, 19.088], [1.4, 1.993, 22.932], [9.132, 7.252, 24.702], [8.115, 11.074, 20.998], [7.762, 3.758, 23.224], [2.517, 10.744, 23.23], [0.348, 6.817, 20.557], [7.968, 8.652, 16.801], [7.647, 7.957, 13.154], [9.175, 5.505, 22.739], [1.404, 8.992, 22.939], [6.648, 5.51, 22.944], [1.4, 5.493, 22.934], [6.358, 7.37, 17.345], [9.134, 3.753, 24.696], [5.179, 9.001, 24.338], [2.516, 3.745, 23.225], [9.272, 1.907, 16.935], [2.96, 2.365, 18.796], [6.472, 5.263, 14.742], [5.235, 3.66, 20.582], [-0.324, 4.445, 19.01], [0.118, 3.796, 21.255], [1.017, 9.113, 18.984], [2.873, 8.586, 16.004], [9.005, 7.709, 12.131], [4.208, 2.083, 17.203], [9.462, 5.437, 17.388], [6.996, 11.156, 15.161], [7.992, 3.766, 20.772], [2.607, 5.416, 19.302], [0.627, 6.513, 17.792], [7.992, 9.079, 18.723], [3.621, 10.688, 17.567], [1.555, 7.288, 19.236], [3.554, 7.304, 13.841], [6.615, 3.692, 19.087], [0.203, 3.194, 11.533], [4.297, 1.003, 13.052], [3.775, 2.452, 14.171], [2.94, 2.709, 15.9], [7.933, 0.221, 13.52], [4.928, 9.0, 12.457]]}, "run_times": ["melt and quench of 2 cells with the learned potential PET-MAD, 64 runs (170 atoms): 2,195 to 5,505 s each on 4 vCPUs (AMD EPYC, Intel Xeon).", "r²SCAN relaxation, 126 runs (170 atoms): 146 to 971 s each on 16 vCPUs (AMD EPYC, Intel Xeon).", "HSE06 single point, 4 runs (170 atoms): 446 to 531 s each on 16 vCPUs (AMD EPYC)."]}